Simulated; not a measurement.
{"film": "porous organosilicate glass (SiCOH) with two methyl groups to three Si", "gas": "Kr", "method": "Plane-wave PAW DFT in VASP 6.6.1, at Γ, in fixed periodic cells with one neutral molecule or atom of the gas. The learned potential PET-MAD-S 1.6, with D3, proposed the sites and paths, and chose the optimiser's steps. Any structure here was then relaxed on r²SCAN+rVV10's own forces, with a cutoff of 400 eV and VASP's standard PAW datasets for most non-metals. Those settings also gave the vibrations, and leave multiple bonds such as N₂'s about 1% too long. Energies are single points at those structures, with more accurate datasets and a cutoff of 600 eV, in r²SCAN+rVV10, rev-vdW-DF2, PBE0-D3(BJ) and r²SCAN. The last lacks long-range dispersion, and any of them may prefer another site or path than the first's. Spin is assumed to be absent. Energies have no zero-point or thermal term, unless they say so.", "cells": "The film is modelled by 5 periodic cells, with no surface, which were chosen from 12 for a low energy and a wide gap. Each was built from chosen groups, with no dangling bond, by Wooten, Winer and Weaire's bond switching on our own rough springs, at a chosen 1.12 g/cm³ and around a pore about 1 nm wide, so its chemistry is assumed, and a deposited film has more defects. The learned potential PET-MAD-S 1.6 then relaxed each, with or without a brief anneal, and kept whichever of 50 or more local disturbances lowered it, and r²SCAN+rVV10 relaxed it to zero stress. This case tried 5 of them, with their atoms relaxed again in VASP.", "check_against_measurements": "This case has no verdict of its own. r²SCAN+rVV10's medians, with zero-point energy, were compared with measurements by marks that were set beforehand. For He, Ne, H₂, O₂, Ar and N₂ in plain, melt-quenched amorphous SiO₂ they're 0.07 eV from silica glass's heats of solution on average, and five bind too strongly. That passes the mark of 0.1 eV, but is 64% of their mean size, so it shows little more than that they're small. SiO₂ of ordinary density that was built by bond switching does the same.", "known_errors": "These are in r²SCAN+rVV10, with percentages of the values' mean size. A case's cells scatter by 0.12 eV (33%) on average, as a standard deviation, so a median of five is itself rough. In cells of 22 films, nearly all of light elements, eight k-points, relaxing at the final settings, or single points in a second code (our DFT code) each moved the value by at most 0.006 eV (under 2%) on average, as did eight copies of the cell with one molecule, in the learned potential. A harder search from another seed found a site more than 0.05 eV lower in 1 of 30 cells, by 0.38 eV (57% of that one).", "film_alone": {"atoms_in_a_cell": {"Si": 27, "C": 18, "O": 45, "H": 54}, "density_g_per_cm3": 1.32, "median_gap_at_Γ_eV": {"r²SCAN+rVV10": 6.24, "rev-vdW-DF2": 5.26, "PBE0-D3(BJ)": 7.77, "r²SCAN": 6.38}}, "definitions": "A cell's energy of solution is that of moving one molecule or atom from the vacuum to the lowest site found in that cell, and is negative where it binds. The gas has to stay whole, with no new covalent bond, though it may bind to a metal's ion, and H₂O, NH₃, HF and H₂ to any cation. The potential relaxed it from dozens of starts in each cell, and r²SCAN+rVV10 from the lowest few of those. A real film also has rare sites that cells so small lack, which could hold the first of a gas more tightly. The gas's vibrations are harmonic, with the film held. One whose force constant is negative or under 0.05 eV/Å² is listed as soft, and is raised to that wherever it's used. The film's strain energy is that of its atoms as they stand, with the gas taken away, minus the relaxed film's. Two of the film's atoms count as bonded up to 0.33 Å beyond their covalent radii's sum, but not a metal to a metal, Si or Ge, nor two cations that only share an edge. A bond is listed as broken or made only if their distance also changes by more than 0.5 Å.", "cells_with_a_value": 5, "median_energy_of_solution_eV": {"r²SCAN+rVV10": -0.22, "rev-vdW-DF2": -0.23, "PBE0-D3(BJ)": -0.23, "r²SCAN": -0.07}, "methods_with_dispersion_agree": {"on_the_sign": true, "spread_eV": 0.01, "as_a_percent_of_r²SCAN+rVV10's": 5}, "r²SCAN+rVV10's_median_with_the_gas's_zero-point_energy_eV": -0.22, "by_cell": {"cell 1": {"energy_above_the_free_gas_eV": {"r²SCAN+rVV10": -0.22, "rev-vdW-DF2": -0.23, "PBE0-D3(BJ)": -0.23, "r²SCAN": -0.05}, "r²SCAN+rVV10": {"zero-point_energy_above_the_free_gas's_eV": 0.01, "gas's_wavenumbers_per_cm": [30, 30, 40], "nearest_contacts_Å": "Kr···H 3.07, Kr···H 3.08, Kr···H 3.16, Kr···H 3.28, Kr···O 3.43, Kr···H 3.56", "gas's_Bader_charge": 0.01, "from_its_centre_to_the_untouched_film's_nearest_atom_Å": 2.71, "film's_largest_move_Å": "H 0.45", "film's_strain_energy_eV": 0.01, "film's_bonds_changed": "none", "film's_atoms_within_4_Å_of_that_centre": "H -0.10 2.89 -1.04; H -0.41 -0.89 2.92; H -1.28 0.78 -2.79; H -0.58 -2.87 -1.46; O 2.42 -2.30 -0.78; H -1.67 3.13 -0.25; O 2.53 1.34 2.15; O 3.56 -0.30 0.42; C -1.03 3.47 -1.08; C -0.82 -0.51 3.85; O 3.26 2.27 -0.17; Si 3.66 1.20 0.99; C 0.04 -3.76 -1.33"}}, "cell 2": {"energy_above_the_free_gas_eV": {"r²SCAN+rVV10": -0.24, "rev-vdW-DF2": -0.25, "PBE0-D3(BJ)": -0.26, "r²SCAN": -0.08}, "r²SCAN+rVV10": {"zero-point_energy_above_the_free_gas's_eV": 0.01, "gas's_wavenumbers_per_cm": ["soft", 40, 40], "nearest_contacts_Å": "Kr···H 3.21, Kr···H 3.22, Kr···H 3.37, Kr···H 3.39, Kr···O 3.52, Kr···H 3.56", "gas's_Bader_charge": 0.0, "from_its_centre_to_the_untouched_film's_nearest_atom_Å": 3.15, "film's_largest_move_Å": "H 0.11", "film's_strain_energy_eV": 0.01, "film's_bonds_changed": "none", "film's_atoms_within_4_Å_of_that_centre": "H -0.32 -2.44 -2.07; H 1.78 1.94 -1.86; H -1.76 2.75 0.85; H -2.80 -0.19 1.91; O 1.00 2.55 2.21; H -2.15 -1.81 2.18; O 2.96 1.96 0.55; H -2.26 -0.14 -2.83; O 2.45 -1.05 -2.46; H 0.72 3.78 -0.50; H 2.35 -2.12 2.43; C -3.03 -1.17 2.32"}}, "cell 3": {"energy_above_the_free_gas_eV": {"r²SCAN+rVV10": -0.2, "rev-vdW-DF2": -0.2, "PBE0-D3(BJ)": -0.21, "r²SCAN": -0.06}, "r²SCAN+rVV10": {"zero-point_energy_above_the_free_gas's_eV": 0.0, "gas's_wavenumbers_per_cm": [20, 20, 30], "nearest_contacts_Å": "Kr···H 3.15, Kr···H 3.36, Kr···H 3.44, Kr···H 3.45, Kr···H 3.47, Kr···O 3.71", "gas's_Bader_charge": 0.0, "from_its_centre_to_the_untouched_film's_nearest_atom_Å": 3.13, "film's_largest_move_Å": "H 0.04", "film's_strain_energy_eV": 0.0, "film's_bonds_changed": "none", "film's_atoms_within_4_Å_of_that_centre": "H 0.37 2.17 -2.26; H -0.22 -3.21 -0.95; H 0.45 -2.86 1.86; H 2.22 2.32 1.25; H -2.42 0.02 -2.49; O 3.56 -0.53 0.90; O 3.36 0.98 -1.25; H 1.33 -2.99 -1.79; H 1.31 -3.53 -0.11; C 0.79 -3.62 -1.07; H 1.93 -0.85 -3.24; H -2.66 1.76 -2.25"}}, "cell 4": {"energy_above_the_free_gas_eV": {"r²SCAN+rVV10": -0.22, "rev-vdW-DF2": -0.22, "PBE0-D3(BJ)": -0.23, "r²SCAN": -0.07}, "r²SCAN+rVV10": {"zero-point_energy_above_the_free_gas's_eV": 0.01, "gas's_wavenumbers_per_cm": [20, 30, 40], "nearest_contacts_Å": "Kr···H 3.11, Kr···H 3.22, Kr···H 3.33, Kr···H 3.35, Kr···H 3.39, Kr···H 3.46", "gas's_Bader_charge": 0.0, "from_its_centre_to_the_untouched_film's_nearest_atom_Å": 3.05, "film's_largest_move_Å": "H 0.16", "film's_strain_energy_eV": 0.0, "film's_bonds_changed": "none", "film's_atoms_within_4_Å_of_that_centre": "H 1.93 -1.90 1.53; H -3.11 0.83 -0.13; H 2.36 -0.23 -2.34; H 2.02 1.19 2.39; H 2.68 1.99 -0.61; H 1.31 3.10 -0.78; H 0.92 -0.58 -3.30; O -0.90 -2.11 2.68; H -3.38 -0.56 -1.19; H 3.25 -1.70 -0.30; O -0.47 -3.64 0.58; C -3.85 0.10 -0.46; C 2.01 -0.63 -3.29; Si 0.02 -3.32 2.10; C 1.78 -2.82 2.11; C 2.39 3.01 -0.88"}}, "cell 5": {"energy_above_the_free_gas_eV": {"r²SCAN+rVV10": -0.24, "rev-vdW-DF2": -0.25, "PBE0-D3(BJ)": -0.26, "r²SCAN": -0.07}, "r²SCAN+rVV10": {"zero-point_energy_above_the_free_gas's_eV": 0.01, "gas's_wavenumbers_per_cm": [20, 30, 40], "nearest_contacts_Å": "Kr···H 3.07, Kr···H 3.19, Kr···H 3.22, Kr···H 3.35, Kr···H 3.44, Kr···H 3.47", "gas's_Bader_charge": 0.01, "from_its_centre_to_the_untouched_film's_nearest_atom_Å": 2.85, "film's_largest_move_Å": "H 0.29", "film's_strain_energy_eV": 0.0, "film's_bonds_changed": "none", "film's_atoms_within_4_Å_of_that_centre": "H -1.72 0.70 -2.44; H 2.79 0.68 1.38; H -1.75 2.70 -0.24; H 0.97 2.15 -2.38; H 2.56 -0.91 2.10; H -0.12 -1.80 2.97; O 1.37 -3.39 -0.12; O -1.15 -3.53 0.68; C 3.14 0.02 2.18; O -0.61 -3.31 -1.88; Si -0.10 -3.94 -0.49; C -1.76 1.38 -3.30"}}}, "run_times": ["r²SCAN+rVV10 relaxation and vibrations of the free gas, in VASP (1 atoms): 47 s on 16 vCPUs (AMD EPYC).", "single points in r²SCAN+rVV10, then rev-vdW-DF2, then r²SCAN, then PBE0-D3(BJ), in VASP, 16 runs (1 to 145 atoms): 177 to 2,414 s each on 16 vCPUs (AMD EPYC, Intel Xeon).", "r²SCAN+rVV10 relaxation of the film alone, in VASP, 6 runs (144 atoms): 348 to 1,865 s each on 16 vCPUs (AMD EPYC, Intel Xeon).", "the search for sites and paths with the learned potential PET-MAD-S 1.6, 5 runs (145 atoms): 684 to 2,760 s each on 16 vCPUs (AMD EPYC, Intel Xeon).", "r²SCAN+rVV10 relaxation of the gas at a site, in VASP, 20 runs (145 atoms): 157 to 736 s each on 16 vCPUs (AMD EPYC, Intel Xeon).", "r²SCAN+rVV10 search for the saddle at a top, in VASP, 74 runs (145 atoms): 475 to 4,119 s each on 16 vCPUs (AMD EPYC, Intel Xeon).", "r²SCAN+rVV10 relaxations from both sides of the highest top, in VASP, 5 runs (145 atoms): 1,477 to 2,139 s each on 16 vCPUs (AMD EPYC, Intel Xeon).", "single points in r²SCAN+rVV10, in VASP, 10 runs (144 atoms): 317 to 688 s each on 16 vCPUs (AMD EPYC, Intel Xeon).", "r²SCAN+rVV10 vibrations of the gas in the held film, in VASP, 10 runs (145 atoms): 449 to 865 s each on 16 vCPUs (AMD EPYC, Intel Xeon)."]}